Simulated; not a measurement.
{"formula": "C6H18FeHgN4S5Sb2", "space_group": "P-1", "property": "electric field gradients and quadrupole couplings", "method": {"name": "r²SCAN+rVV10", "program": "dft", "known_error": "These runs use the DFT code's usual PAW data, as the ground state did."}, "notes": ["The gradients are for atoms at rest. Vzz is the tensor's principal value of largest size. A coupling is the size of eQVzz/h, for the isotope's tabulated quadrupole moment Q (Stone, IAEA, INDC(NDS)-0833, 2021). A site's number counts its element's sites in the structure's order.", "Spin–orbit coupling is left out, which can move the gradients at and beside Hg and Sb. In our tests it moved some heavy elements' by next to nothing, and Bi's in Bi₂Se₃ by over half.", "We haven't compared a gradient at Hg with measurement, so the known error doesn't cover it.", "The gradients are those of the magnetic state, whose order, uneven filling of the orbitals or slight distortion can give a site a gradient or an asymmetry that the structure's symmetry forbids. Where it makes a site's atoms differ, the largest is given. An NQR line leaves out the hyperfine field of that order, which would split it.", "Our tests had no ²H, and no ¹⁴N in a molecule. Where water or a CH₃, NH₃ or NH₄ group turns, a measured coupling is an average, and can be far smaller.", "The remaining notes are on the crystal's structure and ground state.", "Without a U, the gap in r²SCAN+rVV10 of a compound with moments on an open d shell can be several times too narrow.", "r²SCAN+rVV10 can choose the wrong magnetic order, or give one to a crystal that really has none."], "caution": "Some of these results are doubtful; see the notes after them.", "values": {"sites": {"N1": {"Vzz_1e21_V_per_m2": -6.15, "asymmetry": 0.42, "isotope": "14N", "quadrupole_coupling_size_MHz": 3.04, "highest_NQR_line_MHz": 2.59}, "N2": {"Vzz_1e21_V_per_m2": -6.51, "asymmetry": 0.31, "isotope": "14N", "quadrupole_coupling_size_MHz": 3.22, "highest_NQR_line_MHz": 2.66}, "N3": {"Vzz_1e21_V_per_m2": -9.59, "asymmetry": 0.01, "isotope": "14N", "quadrupole_coupling_size_MHz": 4.74, "highest_NQR_line_MHz": 3.57}, "N4": {"Vzz_1e21_V_per_m2": -6.62, "asymmetry": 0.31, "isotope": "14N", "quadrupole_coupling_size_MHz": 3.27, "highest_NQR_line_MHz": 2.71}, "H1": {"Vzz_1e21_V_per_m2": 2.56, "asymmetry": 0.07, "isotope": "2H", "quadrupole_coupling_size_MHz": 0.177, "highest_NQR_line_MHz": 0.136}, "H2": {"Vzz_1e21_V_per_m2": 3.06, "asymmetry": 0.1, "isotope": "2H", "quadrupole_coupling_size_MHz": 0.212, "highest_NQR_line_MHz": 0.164}, "H3": {"Vzz_1e21_V_per_m2": 2.46, "asymmetry": 0.06, "isotope": "2H", "quadrupole_coupling_size_MHz": 0.17, "highest_NQR_line_MHz": 0.13}, "H4": {"Vzz_1e21_V_per_m2": 3.01, "asymmetry": 0.09, "isotope": "2H", "quadrupole_coupling_size_MHz": 0.208, "highest_NQR_line_MHz": 0.161}, "H5": {"Vzz_1e21_V_per_m2": 3.29, "asymmetry": 0.11, "isotope": "2H", "quadrupole_coupling_size_MHz": 0.227, "highest_NQR_line_MHz": 0.177}, "H6": {"Vzz_1e21_V_per_m2": 2.52, "asymmetry": 0.05, "isotope": "2H", "quadrupole_coupling_size_MHz": 0.174, "highest_NQR_line_MHz": 0.133}, "H7": {"Vzz_1e21_V_per_m2": 2.6, "asymmetry": 0.05, "isotope": "2H", "quadrupole_coupling_size_MHz": 0.18, "highest_NQR_line_MHz": 0.137}, "H8": {"Vzz_1e21_V_per_m2": 2.53, "asymmetry": 0.06, "isotope": "2H", "quadrupole_coupling_size_MHz": 0.175, "highest_NQR_line_MHz": 0.134}, "H9": {"Vzz_1e21_V_per_m2": 2.56, "asymmetry": 0.07, "isotope": "2H", "quadrupole_coupling_size_MHz": 0.177, "highest_NQR_line_MHz": 0.136}, "H10": {"Vzz_1e21_V_per_m2": 2.47, "asymmetry": 0.06, "isotope": "2H", "quadrupole_coupling_size_MHz": 0.171, "highest_NQR_line_MHz": 0.13}, "H11": {"Vzz_1e21_V_per_m2": 3.39, "asymmetry": 0.1, "isotope": "2H", "quadrupole_coupling_size_MHz": 0.235, "highest_NQR_line_MHz": 0.182}, "H12": {"Vzz_1e21_V_per_m2": 2.56, "asymmetry": 0.05, "isotope": "2H", "quadrupole_coupling_size_MHz": 0.177, "highest_NQR_line_MHz": 0.135}, "H13": {"Vzz_1e21_V_per_m2": 2.56, "asymmetry": 0.05, "isotope": "2H", "quadrupole_coupling_size_MHz": 0.177, "highest_NQR_line_MHz": 0.135}, "H14": {"Vzz_1e21_V_per_m2": 2.41, "asymmetry": 0.05, "isotope": "2H", "quadrupole_coupling_size_MHz": 0.167, "highest_NQR_line_MHz": 0.127}, "H15": {"Vzz_1e21_V_per_m2": 3.09, "asymmetry": 0.1, "isotope": "2H", "quadrupole_coupling_size_MHz": 0.214, "highest_NQR_line_MHz": 0.166}, "H16": {"Vzz_1e21_V_per_m2": 2.56, "asymmetry": 0.06, "isotope": "2H", "quadrupole_coupling_size_MHz": 0.177, "highest_NQR_line_MHz": 0.135}, "H17": {"Vzz_1e21_V_per_m2": 2.59, "asymmetry": 0.07, "isotope": "2H", "quadrupole_coupling_size_MHz": 0.179, "highest_NQR_line_MHz": 0.138}, "H18": {"Vzz_1e21_V_per_m2": 3.18, "asymmetry": 0.1, "isotope": "2H", "quadrupole_coupling_size_MHz": 0.22, "highest_NQR_line_MHz": 0.171}, "Hg": {"Vzz_1e21_V_per_m2": 30.5, "asymmetry": 0.48, "Vzz_axis": "at 83° to its shortest bond (to S)", "isotope": "201Hg", "quadrupole_coupling_size_MHz": 285, "highest_NQR_line_MHz": 148}, "Fe": {"Vzz_1e21_V_per_m2": 19.9, "asymmetry": 0.4}, "Sb1": {"Vzz_1e21_V_per_m2": -28.1, "asymmetry": 0.18, "isotope": "121Sb", "quadrupole_coupling_size_MHz": 369, "highest_NQR_line_MHz": 110}, "Sb2": {"Vzz_1e21_V_per_m2": -27.7, "asymmetry": 0.81, "isotope": "121Sb", "quadrupole_coupling_size_MHz": 363, "highest_NQR_line_MHz": 99.1}, "C1": {"Vzz_1e21_V_per_m2": 2.7, "asymmetry": 0.21}, "C2": {"Vzz_1e21_V_per_m2": 2.47, "asymmetry": 0.31}, "C3": {"Vzz_1e21_V_per_m2": 2.53, "asymmetry": 0.23}, "C4": {"Vzz_1e21_V_per_m2": 2.83, "asymmetry": 0.27}, "C5": {"Vzz_1e21_V_per_m2": 2.59, "asymmetry": 0.31}, "C6": {"Vzz_1e21_V_per_m2": 2.74, "asymmetry": 0.23}, "S1": {"Vzz_1e21_V_per_m2": -14.7, "asymmetry": 0.51, "isotope": "33S", "quadrupole_coupling_size_MHz": 24.7, "highest_NQR_line_MHz": 12.9}, "S2": {"Vzz_1e21_V_per_m2": 9.33, "asymmetry": 0.77, "isotope": "33S", "quadrupole_coupling_size_MHz": 15.7, "highest_NQR_line_MHz": 8.57}, "S3": {"Vzz_1e21_V_per_m2": 11.1, "asymmetry": 0.27, "isotope": "33S", "quadrupole_coupling_size_MHz": 18.7, "highest_NQR_line_MHz": 9.45}, "S4": {"Vzz_1e21_V_per_m2": -12.8, "asymmetry": 0.69, "isotope": "33S", "quadrupole_coupling_size_MHz": 21.5, "highest_NQR_line_MHz": 11.6}, "S5": {"Vzz_1e21_V_per_m2": -12.4, "asymmetry": 0.85, "isotope": "33S", "quadrupole_coupling_size_MHz": 20.9, "highest_NQR_line_MHz": 11.6}}}, "structure": {"cell": {"a": 7.328, "b": 10.441, "c": 12.285, "alpha": 68.87, "beta": 78.32, "gamma": 86.24}, "sites": [["N", "2i", 0.0013, 0.2702, 0.2858], ["N", "2i", 0.1482, 0.9508, 0.2597], ["N", "2i", 0.2162, 0.2133, 0.0875], ["N", "2i", 0.4865, 0.2185, 0.2162], ["H", "2i", -0.0089, 0.1076, 0.0769], ["H", "2i", 0.0066, 0.9353, 0.2845], ["H", "2i", 0.0411, 0.3595, -0.0136], ["H", "2i", 0.0475, 0.3587, 0.29], ["H", "2i", 0.1036, 0.768, 0.6423], ["H", "2i", 0.1625, 0.6081, 0.8388], ["H", "2i", 0.1491, 0.7851, 0.8172], ["H", "2i", 0.1471, 0.8838, 0.1145], ["H", "2i", 0.1713, 0.4206, 0.0648], ["H", "2i", 0.1877, 0.1207, 0.9629], ["H", "2i", 0.2064, 0.8652, 0.3118], ["H", "2i", 0.3572, 0.956, 0.1155], ["H", "2i", 0.3484, 0.6652, 0.9533], ["H", "2i", 0.4142, 0.3231, 0.9325], ["H", "2i", 0.4253, 0.8631, 0.7776], ["H", "2i", 0.4431, 0.4104, 0.0945], ["H", "2i", 0.4822, 0.1588, 0.0198], ["H", "2i", 0.4753, 0.7304, 0.7348], ["Hg", "2i", 0.1705, 0.3391, 0.7232], ["Fe", "2i", 0.216, 0.1288, 0.2897], ["Sb", "2i", 0.2941, 0.5749, 0.3708], ["Sb", "2i", 0.4301, 0.1761, 0.5304], ["C", "2i", 0.0691, 0.6963, 0.8255], ["C", "2i", 0.0925, 0.3326, 0.07], ["C", "2i", 0.1435, 0.1046, 0.0578], ["C", "2i", 0.2055, 0.9655, 0.1333], ["C", "2i", 0.4089, 0.252, 0.0243], ["C", "2i", 0.494, 0.6866, 0.9081], ["S", "2i", 0.1519, 0.6031, 0.1991], ["S", "2i", 0.1478, 0.35, 0.4972], ["S", "2i", 0.2546, 0.0153, 0.4868], ["S", "2i", 0.3242, 0.1009, 0.7461], ["S", "2i", 0.413, 0.5144, 0.7005]], "relaxed_in": "r²SCAN+rVV10", "starting_structure": "a measured one from the Crystallography Open Database"}, "ground_state": {"method": "r²SCAN+rVV10", "program": "dft", "energy_above_hull_meV_per_atom": 98, "magnetic_order": "antiferromagnetic"}, "notes_on_the_results": {"notes": ["Where the asymmetry is near 1, Vzz's sign and axis say little."]}, "run_times": {"this_property": ["r²SCAN+rVV10 single point with electric field gradients (74 atoms, 48 k-points, spin-polarised): 5.1 min on 16 vCPUs (Intel Xeon)."]}}